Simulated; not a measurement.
{"formula": "SrSn3S4", "space_group": "Pm", "property": "band gap", "method": {"name": "HSE06, without phonons or spin–orbit coupling, but for the values that name the coupling", "program": "dft", "known_error": "In our tests on 150 semiconductors to which it gave 1 to 4 eV, HSE06 missed the measured gap by 0.3 eV on average, and was up to about 1 eV too narrow in ionic ones."}, "notes": ["HSE06's band edges were sought on its k-mesh, at points where the ground state's bands lie at or near their edges, and where its own levels pointed to a narrower gap. So a place that symmetry doesn't fix is usually taken from those bands, and is only rough.", "The change that spin–orbit coupling makes to the gap is from HSE06 made self-consistent with it.", "Coordinates of k are in the reciprocal axes of the conventional cell."], "values": {"band_gap_eV": 1.08, "gap_type": "indirect", "valence_top_at": "near k = (0.49, 0, −0.13)", "conduction_bottom_at": "near k = (0, 0.38, 0)", "least_direct_gap_eV": 1.15, "least_direct_gap_at": "near k = (0.47, 0, −0.22)", "band_gap_with_spin_orbit_eV": 1.04, "least_direct_gap_with_spin_orbit_eV": 1.1}, "structure": {"cell": {"a": 4.332, "b": 4.044, "c": 11.374, "beta": 92.04}, "sites": [["Sr", "1a", 0, 0, 0], ["Sn", "1a", 0.2075, 0, 0.5103], ["Sn", "1b", 0.5227, 0.5, 0.7302], ["Sn", "1b", 0.7185, 0.5, 0.2417], ["S", "1a", 0.3308, 0, 0.2518], ["S", "1a", 0.9171, 0, 0.7372], ["S", "1b", 0.4901, 0.5, 0.956], ["S", "1b", 0.8238, 0.5, 0.4628]], "relaxed_in": "r²SCAN+rVV10", "starting_structure": "a calculated one from the Open Quantum Materials Database"}, "ground_state": {"method": "r²SCAN+rVV10", "program": "dft", "energy_above_hull_meV_per_atom": 32, "band_gap_eV": 0.87, "band_gap_with_spin_orbit_eV": 0.82, "magnetic_order": "none"}, "run_times": {"this_property": ["HSE06 single point with band energies, 2 runs (8 atoms): 6 s (18 k-points, bands at 3 k-points) and 38 s (105 k-points, bands at 8 k-points) on 16 vCPUs.", "HSE06+SOC single point with band energies (8 atoms, 18 k-points, bands at 3 k-points): 53 s on 16 vCPUs (AMD EPYC).", "Together these used 26 vCPU-minutes."]}}